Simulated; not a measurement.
{"material": "amorphous Hf₆₂Si₃₈ oxide", "family": "amorphous high-κ oxides", "design": {"base": "Hf", "second": "Si", "second_percent": 38, "third": null, "third_percent": 0, "fourth": null, "fourth_percent": 0, "nitrogen": 0}, "nominal_atomic_percent": {"Hf": 20.67, "O": 66.67, "Si": 12.67}, "method": "One cell of this glass, which learned potentials quenched from the melt and DFT then relaxed. One cell's values scatter about the glass's. Springs kept the hot anions from pairing. So fast a quench leaves more disorder than a real glass has, and the composition may really crystallise or unmix. VASP then calculated the cells in r²SCAN+rVV10 at one k-point, without spin. A cell counts as relaxed if no force is over 0.15 eV/Å. A learned potential proposes how the ions follow a strain or a field, and directions in which it slides are pinned. That can leave one cell's modulus a fifth too high. The moduli are Voigt's averages, an upper bound. Neighbours are counted within 1.32 times the cation's usual distance to its three nearest anions, and their means are over the cations. The mean bond length averages each kind of bond's median. The formation energy is from the elements' crystals and molecules, whose runs had their own cutoff and k-meshes, with no correction. The electrons' responses are plain r²SCAN's. The spectrum is of independent electrons on a finer mesh, with the empty bands raised by HSE06's shift. Tauc's line is fitted where α is 30,000 to 200,000 per cm, and no gap is given where it ends well below the cells' lowest transitions. The index is at 633 nm, from ε∞ in a finite field, with that spectrum's dispersion.", "check_against_measurements": {"summary": "Against measurements on dense films and bulk glasses of oxides and oxynitrides, this method's mean error, and its root-mean-square error in a change, were: density 1% low and 5% (45 cases); Young's modulus 18% low and 21% (29 cases); index 1% high and 3% (34 cases); dielectric constant κ 3% low and 37% (76 cases); Tauc gap 13% low and 23% (31 cases, and 1 with no value). Over amorphous materials of all sorts, they were 1% high and 2% for 50 bond lengths, and 1% high and 13% for 53 coordination numbers. No formation energy or thermal conductivity was compared.", "properties": {"density": {"bar": "met", "least_change_taken_as_resolved": "12%"}, "Young's modulus": {"bar": "missed, with an error in a change of 21% (23% among films), against a bar of 11% and 64% for predicting no change", "least_change_taken_as_resolved": "26%"}, "refractive index": {"bar": "missed, with an error in a change of 4.1% among films, against a bar of 3.5% and 19% for predicting no change", "least_change_taken_as_resolved": "7%"}, "dielectric constant κ": {"bar": "missed, with an error in a change of 37% (45% among films), against a bar of 15% and 90% for predicting no change", "least_change_taken_as_resolved": "57%"}, "Tauc gap": {"bar": "missed, with an error in a change of 23%, against a bar of 9% and 39% for predicting no change", "least_change_taken_as_resolved": "26%"}, "mean bond length": {"bar": "missed, with an error in a change of 2.7% among films, against a bar of 2% and 22% for predicting no change", "least_change_taken_as_resolved": "4%"}, "mean coordination number": {"bar": "missed, with an error in a change of 13% (15% among films), against a bar of 10% and 69% for predicting no change", "least_change_taken_as_resolved": "17%"}}}, "atoms_in_the_cell": {"Hf": 21, "O": 68, "Si": 13}, "density_g_per_cm3": 6.975, "youngs_modulus_gpa": 133.074, "mean_coordination": 5.588, "mean_bond_length_angstrom": 1.987, "formation_energy_ev_per_atom": -3.419, "bulk_modulus_gpa": 109.24, "shear_modulus_gpa": 51.302, "failures": [], "structure_from_the_learned_potential": {"cubic_cell_side_angstrom": 10.835, "positions_angstrom": {"Hf": [[1.559, 1.589, 8.433], [10.111, 3.839, 10.069], [6.389, 5.851, 6.527], [2.067, 0.053, 1.358], [9.633, 6.998, 9.721], [3.356, 9.838, 9.484], [9.193, 1.209, 7.398], [9.846, 8.173, 6.551], [3.486, 3.93, 10.822], [7.059, 2.578, 9.731], [0.956, 5.62, 1.595], [7.661, 1.363, 2.451], [9.887, 10.758, 4.349], [6.682, 2.624, 5.142], [9.888, 9.181, 1.46], [6.963, 8.695, 8.358], [4.559, 2.994, 7.494], [0.812, 5.336, 7.601], [1.0, 8.13, 3.801], [6.333, 5.51, 10.03], [1.612, 2.118, 5.222]], "O": [[9.037, 2.249, 9.205], [5.673, 1.679, 8.524], [1.171, 8.505, 5.944], [1.164, 4.189, 5.779], [9.865, 5.197, 8.658], [7.949, 2.556, 6.641], [3.455, 0.56, 2.563], [5.379, 7.022, 8.21], [9.823, 4.241, 4.359], [3.778, 3.001, 1.68], [9.543, 10.26, 6.296], [0.179, 1.749, 6.712], [8.882, 10.519, 2.61], [4.209, 5.731, 10.012], [5.579, 3.643, 10.603], [1.596, 0.039, 5.175], [5.32, 7.175, 5.524], [3.645, 9.217, 5.947], [2.24, 10.426, 7.736], [6.224, 9.556, 6.436], [2.661, 9.022, 0.616], [3.219, 2.548, 4.18], [5.313, 3.99, 5.866], [2.823, 6.393, 1.392], [6.722, 9.39, 10.23], [2.806, 2.126, 6.87], [0.634, 9.99, 2.626], [7.157, 7.92, 2.906], [7.536, 5.078, 5.127], [5.0, 10.078, 8.336], [8.659, 7.695, 0.842], [3.271, 2.841, 9.181], [5.679, 1.809, 3.302], [10.827, 8.733, 10.393], [10.664, 0.255, 8.726], [0.241, 7.542, 2.009], [9.921, 8.655, 4.419], [5.335, 9.402, 4.031], [7.661, 6.924, 9.345], [0.848, 1.617, 1.21], [4.889, 8.171, 1.639], [7.47, 0.061, 7.982], [2.094, 0.463, 10.126], [1.51, 4.382, 0.036], [9.089, 8.955, 8.611], [10.21, 5.654, 0.298], [6.406, 10.277, 1.89], [2.829, 8.366, 3.156], [8.618, 5.799, 2.714], [10.538, 6.177, 5.961], [0.078, 1.686, 3.774], [4.558, 10.778, 0.024], [1.081, 6.036, 3.796], [7.93, 7.401, 6.803], [6.926, 1.195, 0.363], [8.129, 1.072, 4.439], [0.121, 7.268, 8.119], [0.702, 3.437, 8.611], [6.087, 4.467, 8.161], [8.027, 4.272, 10.293], [3.044, 7.954, 9.019], [2.845, 5.649, 7.783], [9.282, 2.406, 1.699], [5.437, 1.3, 6.215], [9.28, 10.535, 0.07], [7.539, 3.368, 3.338], [0.601, 3.874, 2.488], [6.545, 6.078, 1.081]], "Si": [[4.087, 2.015, 2.925], [2.17, 9.774, 6.239], [3.286, 7.918, 1.672], [10.008, 9.943, 9.617], [5.118, 8.781, 5.495], [10.802, 2.415, 2.286], [8.371, 4.664, 3.814], [5.913, 8.907, 2.646], [6.109, 10.57, 0.283], [0.234, 5.128, 4.829], [3.807, 6.616, 8.682], [7.712, 6.824, 1.842], [5.922, 0.274, 7.43]]}}, "structure_relaxed_by_dft": {"cubic_cell_side_angstrom": 10.738, "positions_angstrom": {"Hf": [[1.347, 1.449, 8.403], [9.6, 3.652, 10.155], [6.499, 5.677, 6.48], [2.343, 10.662, 1.213], [9.474, 6.996, 10.001], [3.168, 9.531, 9.213], [8.963, 1.096, 7.207], [9.876, 7.983, 6.867], [3.319, 4.089, 10.672], [6.843, 2.657, 8.96], [0.909, 5.719, 1.569], [7.725, 1.578, 1.811], [9.947, 0.139, 4.513], [6.664, 2.454, 5.133], [9.674, 9.298, 1.751], [6.835, 8.582, 8.265], [4.051, 3.18, 7.654], [0.802, 5.236, 8.185], [1.052, 8.249, 3.682], [6.33, 5.467, 10.058], [1.698, 2.171, 5.121]], "O": [[8.778, 2.157, 9.078], [5.248, 1.604, 8.136], [1.018, 8.32, 5.842], [1.475, 4.116, 5.775], [9.629, 5.226, 8.882], [7.491, 2.502, 7.001], [3.68, 0.65, 2.417], [5.387, 6.843, 8.051], [10.009, 4.272, 4.471], [3.971, 3.189, 1.543], [9.565, 9.931, 6.331], [0.09, 1.595, 6.44], [8.783, 0.219, 2.773], [4.275, 6.003, 10.139], [5.044, 3.742, 9.564], [1.523, 10.626, 4.957], [5.362, 6.961, 5.367], [3.516, 8.923, 5.79], [2.022, 10.208, 7.568], [6.122, 9.269, 6.353], [2.698, 8.626, 0.33], [3.317, 2.562, 4.067], [5.272, 3.883, 6.199], [2.906, 6.18, 1.558], [6.47, 9.331, 10.067], [2.698, 1.944, 6.871], [0.74, 10.046, 2.32], [7.11, 7.98, 2.987], [7.477, 4.574, 5.083], [4.802, 9.9, 8.135], [8.579, 7.68, 1.061], [2.766, 2.708, 9.323], [5.848, 2.042, 3.1], [10.531, 8.872, 10.555], [10.327, 0.299, 8.722], [0.257, 7.552, 1.964], [9.86, 8.92, 3.895], [5.196, 9.33, 3.949], [7.535, 6.953, 9.513], [1.381, 1.685, 1.134], [4.957, 8.077, 1.548], [7.239, 0.018, 7.86], [1.89, 0.176, 9.921], [1.511, 5.112, 10.281], [8.903, 8.891, 8.7], [9.883, 5.447, 0.586], [6.344, 10.291, 1.747], [2.827, 8.5, 2.86], [8.573, 5.831, 3.024], [10.648, 6.007, 6.345], [0.244, 1.785, 3.607], [4.27, 10.598, 10.708], [1.051, 6.164, 3.911], [7.974, 7.21, 6.829], [6.561, 1.326, 0.038], [8.372, 1.215, 5.163], [0.162, 7.246, 8.479], [0.369, 3.257, 8.675], [6.897, 4.672, 8.199], [7.596, 3.864, 10.55], [2.886, 7.678, 8.493], [3.116, 5.141, 7.949], [9.637, 2.463, 1.238], [5.502, 0.967, 5.762], [8.883, 10.621, 0.272], [8.037, 3.094, 3.174], [0.893, 3.906, 2.29], [6.6, 5.896, 1.26]], "Si": [[4.217, 2.128, 2.774], [2.074, 9.566, 6.093], [3.369, 7.733, 1.529], [9.662, 9.987, 9.733], [5.043, 8.543, 5.356], [0.333, 2.413, 2.086], [8.541, 4.462, 3.858], [5.872, 8.938, 2.574], [5.865, 10.562, 0.156], [0.473, 5.175, 5.061], [3.877, 6.46, 8.601], [7.666, 6.762, 2.057], [5.704, 0.194, 7.183]]}}, "run_times": ["melt and quench on the learned potential PET-MAD-S 1.6 (with VASP's single points, to correct its pressure), 6 runs (99 to 102 atoms): 5,081 to 6,735 s each on 4 vCPUs (AMD EPYC).", "r²SCAN+rVV10 relaxation in VASP, 6 runs (99 to 102 atoms): 626 to 2,358 s each on 16 vCPUs (AMD EPYC, Intel Xeon).", "r²SCAN response to a field in VASP, 4 runs (102 atoms): 1,164 to 1,713 s each on 16 vCPUs (AMD EPYC).", "r²SCAN+rVV10 force constants in VASP, 4 runs (102 atoms): 696 to 1,017 s each on 16 vCPUs (AMD EPYC).", "r²SCAN+rVV10 elastic constants in VASP, 6 runs (99 to 102 atoms): 999 to 1,406 s each on 16 vCPUs (AMD EPYC).", "HSE06 levels in VASP, 4 runs (102 atoms): 182 to 434 s each on 16 vCPUs (AMD EPYC).", "r²SCAN optical spectrum in VASP, 4 runs (102 atoms): 438 to 1,038 s each on 16 vCPUs (AMD EPYC, Intel Xeon)."]}